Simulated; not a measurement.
{"formula": "CsNaTiF6", "space_group": "Pbcm", "property": "dielectric response", "method": {"name": "r²SCAN perturbation theory, at 0 K", "program": "dft", "known_error": "In our tests against measurements, in r²SCAN, electronic permittivities under 5, in transition metals' compounds, were typically 10% off (4 crystals), and static ones under 20 were 4% off (85, mostly measured at room temperature)."}, "notes": ["The indices and the reflectance, at normal incidence, hold well below the gap and above the vibrations, and the polarisability is by Clausius and Mossotti's relation. A single permittivity is a mean over directions, and the single index and the reflectance follow from the mean electronic permittivity. The principal indices are listed lowest first, and the birefringence is their spread.", "Tensors have x along a and y in the plane of a and b, and a Born tensor is that of the atom at its site's listed position, with a row for each direction of the field. An element's sites are numbered in the structure's order.", "The listed frequencies are harmonic, at Γ and transverse, with each degenerate set given once. Stability away from Γ wasn't calculated.", "The remaining notes are on the crystal's structure and ground state.", "The gap of a halide in r²SCAN is typically 25 to 35% too narrow, by our tests."], "caution": "Some of these results are doubtful; see the notes after them.", "structure": {"cell": {"a": 6.591, "b": 10.915, "c": 8.315}, "sites": [["Cs", "4c", 0.1675, 0.25, 0], ["Na", "4d", 0.2964, 0.5697, 0.25], ["Ti", "4d", 0.273, 0.9233, 0.25], ["F", "4d", -0.002, 0.4751, 0.25], ["F", "4d", 0.182, 0.7606, 0.25], ["F", "4d", 0.3601, 0.0882, 0.25], ["F", "4d", 0.4522, 0.3771, 0.25], ["F", "8e", 0.2697, 0.5751, 0.5258]], "relaxed_in": "r²SCAN", "starting_structure": "a calculated one from the Materials Cloud three-dimensional crystals database, as copied in the data set Massive Atomic Diversity"}, "values": {"static_permittivity": 7.9, "electronic_permittivity": 2.18, "ionic_permittivity": 5.72, "refractive_index": 1.48, "principal_refractive_indices": [1.471, 1.479, 1.481], "birefringence": 0.009, "reflectance_below_the_gap": 0.037, "electronic_polarisability_Å3_per_formula_unit": 10.1, "static_permittivity_tensor": [[6.95, 0, 0], [0, 10.8, 0], [0, 0, 5.94]], "electronic_permittivity_tensor": [[2.19, 0, 0], [0, 2.16, 0], [0, 0, 2.19]], "born_charges_e": [{"site": "Cs", "mean": 1.33, "tensor": [[1.34, 0, 0], [0, 1.32, -0.02], [0, -0.02, 1.33]]}, {"site": "Na", "mean": 1.18, "tensor": [[1.19, -0.04, 0], [-0.1, 1.12, 0], [0, 0, 1.24]]}, {"site": "Ti", "mean": 4.26, "tensor": [[4.36, 0.1, 0], [0.05, 4.2, 0], [0, 0, 4.21]]}, {"site": "F1", "mean": -1.12, "tensor": [[-1.81, -0.31, 0], [-0.31, -0.86, 0], [0, 0, -0.7]]}, {"site": "F2", "mean": -1.14, "tensor": [[-0.91, -0.43, 0], [-0.37, -1.76, 0], [0, 0, -0.74]]}, {"site": "F3", "mean": -1.14, "tensor": [[-0.82, -0.25, 0], [-0.26, -1.85, 0], [0, 0, -0.76]]}, {"site": "F4", "mean": -1.17, "tensor": [[-1.99, -0.37, 0], [-0.44, -0.8, 0], [0, 0, -0.71]]}, {"site": "F5", "mean": -1.1, "tensor": [[-0.68, 0.03, -0.01], [0.03, -0.68, 0], [-0.01, -0.02, -1.94]]}], "infrared_active_frequencies_cm-1": [27, 31, 58, 67, 69, 78, 86, 92, 97, 107, 108, 154, 156, 164, 168, 170, 181, 205, 214, 236, 252, 264, 268, 273, 284, 290, 304, 307, 313, 314, 469, 473, 507, 513, 543, 549, 566, 570, 608, 610, 628], "permittivity_that_each_adds": [0.02, 1.58, 0.66, 0.95, 0.24, 0.12, 0.02, 0.04, 0.02, 0.0, 0.07, 0.0, 0.0, 0.05, 0.0, 0.01, 0.53, 0.03, 0.14, 0.06, 0.17, 0.0, 0.0, 0.06, 0.0, 0.05, 0.0, 0.04, 0.02, 0.0, 0.02, 0.0, 0.01, 0.0, 0.22, 0.27, 0.04, 0.25, 0.0, 0.01, 0.0], "other_optical_frequencies_cm-1": [20, 22, 38, 39, 39, 47, 49, 53, 54, 62, 62, 66, 73, 77, 79, 81, 83, 84, 93, 97, 108, 116, 143, 143, 155, 167, 167, 168, 173, 177, 177, 180, 210, 214, 238, 256, 265, 265, 274, 278, 280, 282, 282, 283, 295, 301, 301, 306, 311, 315, 327, 468, 478, 479, 483, 546, 555, 567, 581, 591, 595, 610, 612, 617], "highest_polar_longitudinal_frequency_cm-1": 667}, "ground_state": {"method": "r²SCAN", "program": "dft", "energy_above_hull_meV_per_atom": 0, "magnetic_order": "none"}, "notes_on_the_results": {"notes": ["Of the 5.72 that the ions add to the mean permittivity, 1.58 comes from the vibration at 31 cm⁻¹ (kinetic energy 57% F, 20% Cs and 17% Ti), 0.95 from that at 67 cm⁻¹ (53% Cs and 36% F) and 0.66 from that at 58 cm⁻¹ (41% F, 41% Cs and 13% Ti). The polar vibrations' mean frequency, weighted by what each adds and taken over inverse squares, is 51 cm⁻¹.", "The lowest optical vibration's kinetic energy is 52% Cs and 48% F, and the highest one's 54% F and 45% Ti.", "The lowest vibration at Γ, at 20 cm⁻¹, is too near zero to tell whether the crystal would distort.", "The structure's symmetry forbids piezoelectricity."]}, "run_times": {"this_property": ["r²SCAN DFPT Γ-point phonons, permittivity and Born charges with their ground state (36 atoms, 24 k-points, further k-points of its own for the field's response): 80 s on 16 vCPUs (AMD EPYC)."]}}